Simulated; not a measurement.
{"series": "infrared bands: faces that are ended with OH and H₂O", "what_changes": "the surface", "about": "These values are gathered from the members' own records, and the series may have further members that aren't given here. A pair of members is compared in the methods that have both. The methods disagree on it if two put it in opposite orders, each by more than any stated margin, and it's otherwise too close to tell if one is within that margin. Signs are counted likewise. A percentage is null where the mean size is within the margin. Agreement between methods doesn't show that they're right.", "quantities": [{"quantity": "the harmonic wavenumber of the mean O–H stretch of OH on A, in cm⁻¹", "methods_and_checks": ["Plane-wave PAW DFT on slabs in VASP 6.6.1, with each method's force constants at its own minimum, for the atoms around the named group alone. In the quantity's name, M stands for an added group's central atom, A for one of the face's own atoms other than C, N, O or a chalcogen, and Hal for a halogen. A mean is over r²SCAN+rVV10's modes of that motion, by our code's assignment, whatever their phase or intensity, so neither it nor a highest mode need be where a member's band peaks. The other methods' modes are matched to those. Anharmonicity, which these values lack, lowers a stretch of H by about 4%, or more if it's hydrogen-bonded. Against 27 measured bands of groups on oxides and nitrides, mostly as powders or films, r²SCAN+rVV10's wavenumbers (with anharmonicity for stretches of H, and otherwise harmonic) are a median 1.5% off, or 27 cm⁻¹, with 11 too high. 25 are within 6%, and the worst is 9% off. Of 24 differences of 20 cm⁻¹ or more between like bands, 19 have the right sign, and their median error is 60%. 2 more measured bands couldn't be matched with a calculated one. 1 hadn't finished, and couldn't turn the verdict. That missed our marks, which were a median of 2.5%, nine in ten within 6%, four signs in five, and differences to 50%."], "members": [{"member": "hydroxylated monoclinic HfO₂(-111), with 2.3 terminal OH, 2.3 bridging OH and 2.3 H₂O per nm²", "note": "Here it's the mean O–H stretch of OH on Hf.", "r²SCAN+rVV10": 3800.0, "rev-vdW-DF2": 3669.0, "PBEsol": 3692.0}, {"member": "hydroxylated monoclinic ZrO₂(-111), with 2.3 terminal OH, 2.3 bridging OH and 2.3 H₂O per nm²", "note": "Here it's the mean O–H stretch of OH on Zr.", "r²SCAN+rVV10": 3793.0, "rev-vdW-DF2": 3666.0, "PBEsol": 3687.0}, {"member": "hydroxylated wurtzite ZnO(10-10), with 3.0 terminal OH, 3.0 bridging OH and 3.0 H₂O per nm²", "note": "Here it's the mean O–H stretch of OH on Zn.", "r²SCAN+rVV10": 3806.0, "rev-vdW-DF2": 3679.0, "PBEsol": 3710.0}], "agreement": {"margin": 10.0, "all methods": {"on_each_member's_sign": {"agree": 3, "disagree": 0}, "on_each_pair's_order": {"agree": 1, "disagree": 0, "too_close_to_tell": 2}}, "rev-vdW-DF2 against r²SCAN+rVV10": {"on_each_member's_sign": {"agree": 3, "disagree": 0}, "on_each_pair's_order": {"agree": 1, "disagree": 0, "too_close_to_tell": 2}, "mean_difference": -128.0, "mean_absolute_difference_as_percent_of_the_mean_size": 3.4, "mean_absolute_difference_in_changes_between_members_as_percent_of_their_mean_size": null}, "PBEsol against r²SCAN+rVV10": {"on_each_member's_sign": {"agree": 3, "disagree": 0}, "on_each_pair's_order": {"agree": 1, "disagree": 0, "too_close_to_tell": 2}, "mean_difference": -103.0, "mean_absolute_difference_as_percent_of_the_mean_size": 2.7, "mean_absolute_difference_in_changes_between_members_as_percent_of_their_mean_size": null}}}, {"quantity": "the harmonic wavenumber of the mean O–H stretch of hydrogen-bonded OH on two A, in cm⁻¹", "methods_and_checks": ["Plane-wave PAW DFT on slabs in VASP 6.6.1, with each method's force constants at its own minimum, for the atoms around the named group alone. In the quantity's name, M stands for an added group's central atom, A for one of the face's own atoms other than C, N, O or a chalcogen, and Hal for a halogen. A mean is over r²SCAN+rVV10's modes of that motion, by our code's assignment, whatever their phase or intensity, so neither it nor a highest mode need be where a member's band peaks. The other methods' modes are matched to those. Anharmonicity, which these values lack, lowers a stretch of H by about 4%, or more if it's hydrogen-bonded. Against 27 measured bands of groups on oxides and nitrides, mostly as powders or films, r²SCAN+rVV10's wavenumbers (with anharmonicity for stretches of H, and otherwise harmonic) are a median 1.5% off, or 27 cm⁻¹, with 11 too high. 25 are within 6%, and the worst is 9% off. Of 24 differences of 20 cm⁻¹ or more between like bands, 19 have the right sign, and their median error is 60%. 2 more measured bands couldn't be matched with a calculated one. 1 hadn't finished, and couldn't turn the verdict. That missed our marks, which were a median of 2.5%, nine in ten within 6%, four signs in five, and differences to 50%."], "members": [{"member": "hydroxylated monoclinic HfO₂(-111), with 2.3 terminal OH, 2.3 bridging OH and 2.3 H₂O per nm²", "note": "Here it's the mean O–H stretch of hydrogen-bonded OH on two Hf.", "r²SCAN+rVV10": 3569.0, "rev-vdW-DF2": 3404.0, "PBEsol": 3354.0}, {"member": "hydroxylated monoclinic ZrO₂(-111), with 2.3 terminal OH, 2.3 bridging OH and 2.3 H₂O per nm²", "note": "Here it's the mean O–H stretch of hydrogen-bonded OH on two Zr.", "r²SCAN+rVV10": 3544.0, "rev-vdW-DF2": 3388.0, "PBEsol": 3287.0}], "agreement": {"margin": 10.0, "all methods": {"on_each_member's_sign": {"agree": 2, "disagree": 0}, "on_each_pair's_order": {"agree": 1, "disagree": 0}}, "rev-vdW-DF2 against r²SCAN+rVV10": {"on_each_member's_sign": {"agree": 2, "disagree": 0}, "on_each_pair's_order": {"agree": 1, "disagree": 0}, "mean_difference": -160.0, "mean_absolute_difference_as_percent_of_the_mean_size": 4.5, "mean_absolute_difference_in_changes_between_members_as_percent_of_their_mean_size": 36.0}, "PBEsol against r²SCAN+rVV10": {"on_each_member's_sign": {"agree": 2, "disagree": 0}, "on_each_pair's_order": {"agree": 1, "disagree": 0}, "mean_difference": -236.0, "mean_absolute_difference_as_percent_of_the_mean_size": 6.6, "mean_absolute_difference_in_changes_between_members_as_percent_of_their_mean_size": 168.0}}}, {"quantity": "the harmonic wavenumber of the mean scissor of OH₂ on A, in cm⁻¹", "methods_and_checks": ["Plane-wave PAW DFT on slabs in VASP 6.6.1, with each method's force constants at its own minimum, for the atoms around the named group alone. In the quantity's name, M stands for an added group's central atom, A for one of the face's own atoms other than C, N, O or a chalcogen, and Hal for a halogen. A mean is over r²SCAN+rVV10's modes of that motion, by our code's assignment, whatever their phase or intensity, so neither it nor a highest mode need be where a member's band peaks. The other methods' modes are matched to those. Anharmonicity, which these values lack, lowers a stretch of H by about 4%, or more if it's hydrogen-bonded. Against 27 measured bands of groups on oxides and nitrides, mostly as powders or films, r²SCAN+rVV10's wavenumbers (with anharmonicity for stretches of H, and otherwise harmonic) are a median 1.5% off, or 27 cm⁻¹, with 11 too high. 25 are within 6%, and the worst is 9% off. Of 24 differences of 20 cm⁻¹ or more between like bands, 19 have the right sign, and their median error is 60%. 2 more measured bands couldn't be matched with a calculated one. 1 hadn't finished, and couldn't turn the verdict. That missed our marks, which were a median of 2.5%, nine in ten within 6%, four signs in five, and differences to 50%."], "members": [{"member": "hydroxylated monoclinic HfO₂(-111), with 2.3 terminal OH, 2.3 bridging OH and 2.3 H₂O per nm²", "note": "Here it's the mean scissor of OH₂ on Hf.", "r²SCAN+rVV10": 1665.0, "rev-vdW-DF2": 1618.0, "PBEsol": 1604.0}, {"member": "hydroxylated monoclinic ZrO₂(-111), with 2.3 terminal OH, 2.3 bridging OH and 2.3 H₂O per nm²", "note": "Here it's the mean scissor of OH₂ on Zr.", "r²SCAN+rVV10": 1660.0, "rev-vdW-DF2": 1618.0, "PBEsol": 1604.0}, {"member": "hydroxylated wurtzite ZnO(10-10), with 3.0 terminal OH, 3.0 bridging OH and 3.0 H₂O per nm²", "note": "Here it's the mean scissor of OH₂ on Zn.", "r²SCAN+rVV10": 1691.0, "rev-vdW-DF2": 1643.0, "PBEsol": 1631.0}], "agreement": {"margin": 10.0, "all methods": {"on_each_member's_sign": {"agree": 3, "disagree": 0}, "on_each_pair's_order": {"agree": 2, "disagree": 0, "too_close_to_tell": 1}}, "rev-vdW-DF2 against r²SCAN+rVV10": {"on_each_member's_sign": {"agree": 3, "disagree": 0}, "on_each_pair's_order": {"agree": 2, "disagree": 0, "too_close_to_tell": 1}, "mean_difference": -45.7, "mean_absolute_difference_as_percent_of_the_mean_size": 2.7, "mean_absolute_difference_in_changes_between_members_as_percent_of_their_mean_size": 19.4}, "PBEsol against r²SCAN+rVV10": {"on_each_member's_sign": {"agree": 3, "disagree": 0}, "on_each_pair's_order": {"agree": 2, "disagree": 0, "too_close_to_tell": 1}, "mean_difference": -59.0, "mean_absolute_difference_as_percent_of_the_mean_size": 3.5, "mean_absolute_difference_in_changes_between_members_as_percent_of_their_mean_size": 16.1}}}, {"quantity": "the harmonic wavenumber of the highest heavy-atom stretch of OH on A, in cm⁻¹", "methods_and_checks": ["Plane-wave PAW DFT on slabs in VASP 6.6.1, with each method's force constants at its own minimum, for the atoms around the named group alone. In the quantity's name, M stands for an added group's central atom, A for one of the face's own atoms other than C, N, O or a chalcogen, and Hal for a halogen. A mean is over r²SCAN+rVV10's modes of that motion, by our code's assignment, whatever their phase or intensity, so neither it nor a highest mode need be where a member's band peaks. The other methods' modes are matched to those. Anharmonicity, which these values lack, lowers a stretch of H by about 4%, or more if it's hydrogen-bonded. Against 27 measured bands of groups on oxides and nitrides, mostly as powders or films, r²SCAN+rVV10's wavenumbers (with anharmonicity for stretches of H, and otherwise harmonic) are a median 1.5% off, or 27 cm⁻¹, with 11 too high. 25 are within 6%, and the worst is 9% off. Of 24 differences of 20 cm⁻¹ or more between like bands, 19 have the right sign, and their median error is 60%. 2 more measured bands couldn't be matched with a calculated one. 1 hadn't finished, and couldn't turn the verdict. That missed our marks, which were a median of 2.5%, nine in ten within 6%, four signs in five, and differences to 50%."], "members": [{"member": "hydroxylated monoclinic HfO₂(-111), with 2.3 terminal OH, 2.3 bridging OH and 2.3 H₂O per nm²", "note": "Here it's the highest heavy-atom stretch of OH on Hf.", "r²SCAN+rVV10": 488.0, "rev-vdW-DF2": 464.0, "PBEsol": 465.0}, {"member": "hydroxylated monoclinic ZrO₂(-111), with 2.3 terminal OH, 2.3 bridging OH and 2.3 H₂O per nm²", "note": "Here it's the highest heavy-atom stretch of OH on Zr.", "r²SCAN+rVV10": 481.0, "rev-vdW-DF2": 464.0, "PBEsol": 461.0}, {"member": "hydroxylated wurtzite ZnO(10-10), with 3.0 terminal OH, 3.0 bridging OH and 3.0 H₂O per nm²", "note": "Here it's the highest heavy-atom stretch of OH on Zn.", "r²SCAN+rVV10": 482.0, "rev-vdW-DF2": 464.0, "PBEsol": 466.0}], "agreement": {"margin": 10.0, "all methods": {"on_each_member's_sign": {"agree": 3, "disagree": 0}, "on_each_pair's_order": {"agree": 0, "disagree": 0, "too_close_to_tell": 3}}, "rev-vdW-DF2 against r²SCAN+rVV10": {"on_each_member's_sign": {"agree": 3, "disagree": 0}, "on_each_pair's_order": {"agree": 0, "disagree": 0, "too_close_to_tell": 3}, "mean_difference": -19.7, "mean_absolute_difference_as_percent_of_the_mean_size": 4.1, "mean_absolute_difference_in_changes_between_members_as_percent_of_their_mean_size": null}, "PBEsol against r²SCAN+rVV10": {"on_each_member's_sign": {"agree": 3, "disagree": 0}, "on_each_pair's_order": {"agree": 0, "disagree": 0, "too_close_to_tell": 3}, "mean_difference": -19.7, "mean_absolute_difference_as_percent_of_the_mean_size": 4.1, "mean_absolute_difference_in_changes_between_members_as_percent_of_their_mean_size": null}}}]}